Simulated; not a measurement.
{"formula": "InAlP2", "space_group": "I-42d", "property": "relaxed structure and ground state", "method": {"name": "vdW-DF3-opt2", "program": "VASP 6.6.1", "in_general": "The crystal is relaxed with density functional theory in VASP, a plane-wave PAW code, using vdW-DF3-opt2, a nonlocal van der Waals functional, with spin. DFT starts from a learned potential's guess (PET-MAD or PET-OMat) where that lies near the starting structure, and from the starting structure too where the guess goes far. A few collinear magnetic orders are tried wherever a moment survives, and the relaxation keeps the starting symmetry unless such an order lowers it. All this is at 0 K, for perfectly ordered crystals, without zero-point energy, spin–orbit coupling or a Hubbard U. VASP gives the energies, forces and stresses, and our own optimiser moves the atoms and the cell, with the stress corrected for the finite cutoff.", "caveats": ["The real crystal is zinc blende with In and Al at random. This is an ordered model of it, of the chalcopyrite type."]}, "values": {"volume_Å3_per_atom": 23.0, "density_g_per_cm3": 3.68, "formation_energy_eV_per_atom": -0.432, "band_gap_eV": 1.67, "least_direct_gap_eV": 1.67, "magnetic_order": "none"}, "structure": {"cell": {"a": 5.696, "c": 11.342}, "sites": [["In", "4a", 0, 0, 0], ["Al", "4b", 0, 0, 0.5], ["P", "8d", 0.2778, 0.25, 0.125]], "relaxed_in": "vdW-DF3-opt2", "starting_structure": "a calculated one from the Alexandria database", "before_relaxation": {"space_group": "I-42d", "cell": {"a": 5.725, "c": 11.394}, "sites": [["In", "4a", 0, 0, 0], ["Al", "4b", 0, 0, 0.5], ["P", "8d", 0.2781, 0.25, 0.125]]}}, "notes_on_the_results": {"notes": ["Relaxed InAlP₂: space group I-42d, 8 atoms in the primitive cell, 23.00 Å³ per atom, 3.68 g/cm³", "Neighbours: In has 4 P at 2.56 Å [InP₄ tetrahedron]. Al has 4 P at 2.37 Å [AlP₄ tetrahedron]. P has 2 Al at 2.37 Å and 2 In at 2.56 Å.", "Formation energy: −0.432 eV per atom, from tetragonal In (space group I4/mmm), fcc Al (space group Fm-3m) and black P (space group Cmce; measured enthalpies usually start from red P or else from white P, which lies higher).", "Magnetism: no moments survive from a start with parallel spins.", "Band gap (vdW-DF3-opt2): 1.67 eV, direct, at Γ."]}, "run_times": {"this_calculation": ["The learned potential PET-MAD, first guess at the structure, which DFT may not use (8 atoms): 18 s on 4 vCPUs (Intel Xeon).", "VASP, vdW-DF3-opt2 single point, 2 runs (8 atoms): 27 s (32 k-points, spin-polarised, light settings) and 35 s (147 k-points) on 16 vCPUs (AMD EPYC).", "The learned potential PET-OMat, finite-difference Hessian to precondition DFT's relaxation (8 atoms): 8 s on 4 vCPUs (AMD EPYC).", "VASP, vdW-DF3-opt2 relaxation (8 atoms, 32 k-points, 3 steps): 52 s on 16 vCPUs (AMD EPYC).", "VASP, vdW-DF3-opt2 single point with band energies (8 atoms, 75 k-points, bands at 54 k-points): 44 s on 16 vCPUs (Intel Xeon).", "Together these used 44 vCPU-minutes."]}}